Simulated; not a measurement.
{"material": "ScSi on ZnTe(110)", "family": "semiconductors under one contact", "design": {"semiconductor": "ZnTe", "face": "(110)", "contact": "ScSi"}, "name": "ScSi on ZnTe(110)", "semiconductor": "ZnTe", "semiconductor_face": "(110)", "contact": "ScSi", "contact_structure": "CrB type", "contact_space_group": "Cmcm", "spin": "none, so any magnetic order is left out", "terminating_element": null, "segregated_element": null, "method": "Periodic cells of alternating semiconductor and contact, each with two interfaces and its own orientation of the contact, which takes the strain. The learned potential PET-MAD chose each cell's endings and arrangement. Our DFT code then relaxed all but the semiconductor's middle in r²SCAN (PAW, 480 eV). A barrier joins r²SCAN's Fermi level to the bulk's HSE06 band edges through the electrostatic potential in that middle, with spin–orbit coupling in the valence edge. It and the interface energy are means of the cell's two interfaces. The interface energy is against the bulk semiconductor and the strained contact, whose strain energy is the learned potential's, at the chemical potentials given, which are in the middle of any range that is left free, and against the pure element for any added atoms. That with no reservoir has each cell at the potentials that favour it least, of those that the two crystals allow. A relaxation has settled once its forces are under 0.12 eV/Å and the next step promises under 0.03 eV, or once they are under 0.35 eV/Å and two steps have gained under 0.03 eV.", "check_against_measurements": {"summary": "The calculated electron barriers were compared with 84 published values, for cleanly laid metals and a few silicides on 16 semiconductors, and their difference between two semiconductors under one contact was 0.42 eV off (root mean square), or 0.38 eV without two partly finished cases. Diamond, SiC, GaN and ZnO were then set aside, as their barriers had been 0.6 to 1.2 eV off in separate checks of changing the contact, and on the other eleven it was 0.30 eV off, against 0.58 eV for predicting none, with barriers that were 0.16 eV too low on average, and nearly 0.4 eV on ZnS, ZnTe and CdTe. The difference between two contacts on one III–V crystal was worse than predicting none, and so was that between two nitrides or other such compounds on Si or Ge. On Ge, counting a later comparison, six of the seven contacts that were calculated under 0.35 eV measure 0.49 to 0.60. The ordered alloys, InAs, GaSb, AlSb, AlP, BP, BAs, BeTe, CdSe, the polar faces of CdS, compound contacts on any of these but Si and Ge, hole barriers, interface energies and the effect of changing the face are unchecked.", "properties": {"electron barrier": {"bar": "missed, with an error in a change of 0.42 eV, against a bar of 0.40 and 1.50 for predicting no change, once two partly finished cases are counted", "least_change_taken_as_resolved": "0.45 eV"}}, "failed": {"a barrier's change between two contacts on one III–V crystal": "an error in a change of 0.22 eV, against a bar of 0.40 and 0.17 for predicting no change", "a barrier's change between two nitrides or other such compounds on Si or Ge": "an error in a change of 0.36 eV, against a bar of 0.40 and 0.26 for predicting no change"}}, "notes": ["every interface is clean and at 0 K; the search lets the outer 3 to 4 Å of each crystal mix, which for a reactive metal can take up most or all of the contact, as that may be only 11 Å thick", "the search is short and can miss the lowest arrangement, and the barriers have no image lowering or band bending", "the k-mesh is shifted to leave out the zone's centre, so states at a band's very edge aren't sampled; a negative barrier means that the Fermi level lies in the band, and its size is rough", "VASP supplied the band edges' small steps from the k-mesh to the true extrema, and the spin–orbit shift"], "caution": "Some of these results are doubtful; see the notes after them.", "electron_barrier_eV": 0.83, "hole_barrier_eV": 1.13, "hse06_band_gap_eV": 1.96, "interface_energy_J_per_m2": 0.14, "interface_energy_with_no_reservoir_J_per_m2": 1.4, "values_are": "means over the cells", "cells_without_a_result": 0, "barrier_standard_error_eV": 0.1, "barrier_standard_error_is": "from the 0.14 eV by which such a contact's cells usually scatter", "chemical_potentials_against_the_elements_eV": {"Zn": -0.57, "Te": -0.57, "Sc": -0.89, "Si": -0.89}, "cells": [{"contact_face": "(110)", "contact_strains_percent": [2.2, -0.7], "area_angstrom2": 79.3, "formula": "Sc32Si24Te40Zn34", "electron_barrier_eV": 0.8, "hole_barrier_eV": 1.16, "interface_energy_J_per_m2": 0.22, "k_mesh": [4, 4, 1], "largest_force_eV_per_angstrom": 0.074, "relaxation_settled": true, "thickest_mixed_layer_angstrom": 0.0, "contact_atoms": 56, "contact_atoms_over_3.6_angstrom_from_the_semiconductors": 40, "structure_from_the_learned_potential": {"lattice_angstrom": [[4.324, 6.115, 0.0], [-8.647, 6.115, 0.0], [-2.429, 2.367, 40.941]], "species": ["Si", "Si", "Si", "Si", "Si", "Si", "Si", "Si", "Sc", "Sc", "Sc", "Sc", "Sc", "Sc", "Sc", "Sc", "Te", "Te", "Te", "Zn", "Te", "Te", "Te", "Zn", "Te", "Zn", "Zn", "Zn", "Te", "Zn", "Te", "Zn", "Te", "Te", "Te", "Te", "Zn", "Zn", "Zn", "Te", "Te", "Te", "Zn", "Zn", "Zn", "Te", "Te", "Te", "Zn", "Zn", "Zn", "Te", "Te", "Te", "Zn", "Zn", "Zn", "Te", "Te", "Te", "Zn", "Zn", "Zn", "Te", "Te", "Te", "Zn", "Zn", "Zn", "Zn", "Zn", "Zn", "Te", "Te", "Te", "Te", "Te", "Te", "Zn", "Zn", "Zn", "Zn", "Zn", "Zn", "Te", "Te", "Te", "Te", "Te", "Te", "Sc", "Sc", "Sc", "Sc", "Sc", "Sc", "Sc", "Sc", "Si", "Si", "Si", "Si", "Si", "Si", "Si", "Si", "Sc", "Sc", "Sc", "Sc", "Sc", "Sc", "Sc", "Sc", "Si", "Si", "Si", "Si", "Si", "Si", "Si", "Si", "Sc", "Sc", "Sc", "Sc", "Sc", "Sc", "Sc", "Sc"], "cartesian_positions_angstrom": [[1.429, 3.966, -16.706], [-0.741, 0.892, -16.703], [-2.942, 7.012, -16.588], [-5.088, 3.978, -16.591], [-7.144, 7.708, -16.071], [-2.809, 4.62, -16.063], [-0.638, 7.702, -16.048], [-4.944, 10.78, -16.001], [-0.738, 3.151, -15.18], [1.465, 6.274, -15.161], [-2.882, 9.296, -15.088], [-5.072, 6.232, -14.979], [-6.179, 9.304, -14.101], [-1.838, 6.184, -14.062], [-4.005, 3.2, -13.997], [-8.322, 6.329, -14.001], [0.36, 4.724, -13.068], [-1.856, 1.711, -12.867], [-2.037, 8.488, -12.395], [-4.112, 5.594, -12.292], [-6.279, 7.218, -12.204], [-4.392, 10.857, -9.987], [-4.27, 4.628, -9.773], [-2.256, 9.376, -9.734], [0.003, 4.724, -9.676], [2.177, 3.38, -9.3], [-2.079, 3.345, -9.223], [-4.316, 12.128, -7.659], [-2.173, 7.725, -7.645], [-4.289, 6.153, -7.556], [-6.496, 7.589, -7.557], [-0.059, 6.144, -7.512], [2.169, 7.567, -7.507], [-4.324, 4.586, -5.405], [-4.324, 10.701, -5.405], [0.0, 4.586, -5.405], [-2.162, 9.172, -5.405], [-6.486, 9.172, -5.405], [-2.162, 3.057, -5.405], [-2.162, 7.643, -3.243], [-6.486, 7.643, -3.243], [-2.162, 1.529, -3.243], [-4.324, 6.115, -3.243], [-8.647, 6.115, -3.243], [0.0, 6.115, -3.243], [-4.324, 4.586, -1.081], [-4.324, 10.701, -1.081], [0.0, 4.586, -1.081], [-2.162, 9.172, -1.081], [-6.486, 9.172, -1.081], [-2.162, 3.057, -1.081], [-2.162, 7.643, 1.081], [-6.486, 7.643, 1.081], [-2.162, 1.529, 1.081], [-4.324, 6.115, 1.081], [-8.647, 6.115, 1.081], [0.0, 6.115, 1.081], [-4.324, 4.586, 3.243], [-4.324, 10.701, 3.243], [0.0, 4.586, 3.243], [-2.162, 9.172, 3.243], [-6.486, 9.172, 3.243], [-2.162, 3.057, 3.243], [-2.162, 7.643, 5.405], [-6.486, 7.643, 5.405], [-2.162, 1.529, 5.405], [-4.324, 6.115, 5.405], [-8.647, 6.115, 5.405], [0.0, 6.115, 5.405], [-2.164, 9.198, 7.514], [-2.154, 3.07, 7.517], [2.15, 3.082, 7.52], [-4.317, 4.59, 7.595], [-4.334, 10.713, 7.62], [-0.005, 4.613, 7.626], [-6.498, 7.592, 9.628], [-2.171, 7.651, 9.665], [-2.158, 1.542, 9.68], [-4.337, 6.118, 9.755], [0.016, 6.126, 9.819], [-4.345, 12.206, 9.824], [-2.184, 3.35, 11.546], [-6.399, 9.206, 11.616], [-2.165, 9.295, 11.701], [-4.394, 4.736, 12.05], [0.142, 4.554, 12.09], [-4.359, 10.798, 12.138], [-1.893, 7.175, 13.389], [-2.387, 1.922, 13.743], [-6.266, 7.65, 13.896], [2.87, 5.694, 14.804], [-4.034, 6.126, 14.908], [0.177, 3.036, 14.935], [-1.98, 9.388, 15.071], [-0.72, 6.238, 15.919], [-5.12, 9.125, 16.153], [-7.233, 6.155, 16.18], [-2.908, 3.113, 16.205], [1.306, 4.685, 16.861], [-0.833, 1.524, 16.981], [-5.133, 4.73, 16.996], [-3.036, 7.751, 16.994], [-0.759, 8.415, 17.549], [-2.838, 5.426, 17.544], [3.566, 5.315, 17.613], [1.373, 2.327, 17.63], [-0.807, 3.902, 18.553], [-5.145, 6.97, 18.615], [1.32, 6.923, 18.58], [-2.968, 10.009, 18.602], [0.201, 0.838, 19.633], [-4.082, 3.936, 19.594], [2.371, 3.926, 19.635], [-1.944, 6.992, 19.623], [-6.34, 5.505, 20.66], [-2.009, 2.439, 20.625], [-4.177, 8.571, 20.667], [0.149, 5.492, 20.637], [-4.074, 6.198, 21.216], [0.247, 3.13, 21.233], [-1.903, 9.257, 21.216], [2.404, 6.193, 21.242], [-1.982, 4.713, 22.226], [-6.313, 7.773, 22.273], [0.184, 7.773, 22.224], [-4.153, 10.834, 22.288], [-0.938, 1.684, 23.3], [-5.276, 4.748, 23.259], [1.222, 4.744, 23.315], [-3.113, 7.806, 23.268]]}, "structure_relaxed_in_r2scan": {"lattice_angstrom": [[4.324, 6.115, 0.0], [-8.647, 6.115, 0.0], [-2.441, 2.365, 40.986]], "species": ["Si", "Si", "Si", "Si", "Si", "Si", "Si", "Si", "Sc", "Sc", "Sc", "Sc", "Sc", "Sc", "Sc", "Sc", "Te", "Te", "Te", "Zn", "Te", "Te", "Te", "Zn", "Te", "Zn", "Zn", "Zn", "Te", "Zn", "Te", "Zn", "Te", "Te", "Te", "Te", "Zn", "Zn", "Zn", "Te", "Te", "Te", "Zn", "Zn", "Zn", "Te", "Te", "Te", "Zn", "Zn", "Zn", "Te", "Te", "Te", "Zn", "Zn", "Zn", "Te", "Te", "Te", "Zn", "Zn", "Zn", "Te", "Te", "Te", "Zn", "Zn", "Zn", "Zn", "Zn", "Zn", "Te", "Te", "Te", "Te", "Te", "Te", "Zn", "Zn", "Zn", "Zn", "Zn", "Zn", "Te", "Te", "Te", "Te", "Te", "Te", "Sc", "Sc", "Sc", "Sc", "Sc", "Sc", "Sc", "Sc", "Si", "Si", "Si", "Si", "Si", "Si", "Si", "Si", "Sc", "Sc", "Sc", "Sc", "Sc", "Sc", "Sc", "Sc", "Si", "Si", "Si", "Si", "Si", "Si", "Si", "Si", "Sc", "Sc", "Sc", "Sc", "Sc", "Sc", "Sc", "Sc"], "cartesian_positions_angstrom": [[1.431, 3.982, -16.732], [-0.748, 0.906, -16.726], [-2.945, 7.021, -16.624], [-5.087, 3.997, -16.615], [-7.113, 7.705, -16.083], [-2.791, 4.636, -16.066], [-0.64, 7.703, -16.065], [-4.922, 10.769, -15.986], [-0.727, 3.166, -15.205], [1.468, 6.268, -15.186], [-2.87, 9.286, -15.141], [-5.041, 6.243, -14.999], [-6.211, 9.297, -14.129], [-1.799, 6.194, -14.103], [-3.968, 3.179, -14.07], [-8.315, 6.377, -14.052], [0.369, 4.731, -13.069], [-1.844, 1.708, -12.893], [-2.09, 8.566, -12.44], [-4.095, 5.546, -12.284], [-6.225, 7.185, -12.23], [-4.407, 10.856, -9.952], [-4.278, 4.613, -9.747], [-2.268, 9.372, -9.77], [-0.015, 4.718, -9.659], [2.161, 3.387, -9.272], [-2.092, 3.341, -9.196], [-4.326, 12.127, -7.659], [-2.182, 7.732, -7.642], [-4.286, 6.148, -7.569], [-6.499, 7.585, -7.538], [-0.078, 6.142, -7.512], [2.158, 7.559, -7.484], [-4.324, 4.586, -5.405], [-4.324, 10.701, -5.405], [0.0, 4.586, -5.405], [-2.162, 9.172, -5.405], [-6.486, 9.172, -5.405], [-2.162, 3.057, -5.405], [-2.162, 7.643, -3.243], [-6.486, 7.643, -3.243], [-2.162, 1.529, -3.243], [-4.324, 6.115, -3.243], [-8.647, 6.115, -3.243], [0.0, 6.115, -3.243], [-4.324, 4.586, -1.081], [-4.324, 10.701, -1.081], [0.0, 4.586, -1.081], [-2.162, 9.172, -1.081], [-6.486, 9.172, -1.081], [-2.162, 3.057, -1.081], [-2.162, 7.643, 1.081], [-6.486, 7.643, 1.081], [-2.162, 1.529, 1.081], [-4.324, 6.115, 1.081], [-8.647, 6.115, 1.081], [0.0, 6.115, 1.081], [-4.324, 4.586, 3.243], [-4.324, 10.701, 3.243], [0.0, 4.586, 3.243], [-2.162, 9.172, 3.243], [-6.486, 9.172, 3.243], [-2.162, 3.057, 3.243], [-2.162, 7.643, 5.405], [-6.486, 7.643, 5.405], [-2.162, 1.529, 5.405], [-4.324, 6.115, 5.405], [-8.647, 6.115, 5.405], [0.0, 6.115, 5.405], [-2.165, 9.196, 7.525], [-2.153, 3.075, 7.522], [2.149, 3.082, 7.534], [-4.317, 4.593, 7.584], [-4.333, 10.711, 7.594], [-0.004, 4.615, 7.602], [-6.502, 7.581, 9.621], [-2.166, 7.65, 9.658], [-2.153, 1.541, 9.654], [-4.336, 6.118, 9.775], [0.026, 6.131, 9.817], [-4.351, 12.182, 9.833], [-2.19, 3.343, 11.541], [-6.419, 9.18, 11.64], [-2.162, 9.284, 11.708], [-4.385, 4.736, 12.046], [0.123, 4.548, 12.002], [-4.366, 10.762, 12.099], [-1.83, 7.19, 13.406], [-2.326, 1.915, 13.722], [-6.296, 7.608, 13.915], [3.036, 5.728, 14.832], [-4.021, 6.184, 14.923], [0.198, 3.015, 14.972], [-2.147, 9.449, 15.058], [-0.71, 6.295, 15.942], [-5.128, 9.157, 16.171], [-7.239, 6.154, 16.258], [-2.934, 3.086, 16.177], [1.325, 4.718, 16.843], [-0.843, 1.542, 16.998], [-5.153, 4.701, 16.97], [-3.049, 7.769, 16.996], [-0.754, 8.432, 17.566], [-2.834, 5.408, 17.508], [3.569, 5.321, 17.668], [1.383, 2.342, 17.66], [-0.805, 3.907, 18.549], [-5.127, 6.964, 18.631], [1.326, 6.924, 18.6], [-2.963, 9.995, 18.634], [0.206, 0.857, 19.655], [-4.077, 3.945, 19.59], [2.364, 3.933, 19.67], [-1.95, 6.984, 19.619], [-6.351, 5.517, 20.676], [-2.022, 2.457, 20.625], [-4.194, 8.579, 20.687], [0.134, 5.502, 20.638], [-4.064, 6.189, 21.239], [0.251, 3.131, 21.272], [-1.895, 9.253, 21.241], [2.408, 6.197, 21.277], [-1.974, 4.714, 22.247], [-6.316, 7.774, 22.303], [0.184, 7.778, 22.236], [-4.156, 10.844, 22.321], [-0.952, 1.695, 23.328], [-5.284, 4.758, 23.29], [1.21, 4.761, 23.337], [-3.124, 7.814, 23.288]]}}, {"contact_face": "(010)", "contact_strains_percent": [-3.6, -6.2], "area_angstrom2": 79.3, "formula": "Sc36Si25Te39Zn31", "electron_barrier_eV": 0.85, "hole_barrier_eV": 1.1, "interface_energy_J_per_m2": 0.06, "k_mesh": [4, 4, 1], "largest_force_eV_per_angstrom": 0.114, "relaxation_settled": true, "thickest_mixed_layer_angstrom": 0.0, "contact_atoms": 61, "contact_atoms_over_3.6_angstrom_from_the_semiconductors": 39, "structure_from_the_learned_potential": {"lattice_angstrom": [[4.324, 6.115, 0.0], [-8.647, 6.115, 0.0], [-3.723, 3.098, 40.606]], "species": ["Si", "Si", "Si", "Si", "Si", "Si", "Sc", "Sc", "Sc", "Sc", "Sc", "Sc", "Sc", "Sc", "Sc", "Sc", "Sc", "Sc", "Si", "Te", "Te", "Te", "Te", "Te", "Te", "Te", "Zn", "Zn", "Zn", "Zn", "Zn", "Zn", "Te", "Te", "Te", "Te", "Te", "Te", "Zn", "Zn", "Zn", "Te", "Te", "Te", "Zn", "Zn", "Zn", "Te", "Te", "Te", "Zn", "Zn", "Zn", "Te", "Te", "Te", "Zn", "Zn", "Zn", "Te", "Te", "Te", "Zn", "Zn", "Zn", "Te", "Te", "Te", "Zn", "Zn", "Zn", "Te", "Te", "Zn", "Zn", "Te", "Zn", "Zn", "Zn", "Zn", "Te", "Te", "Te", "Te", "Zn", "Te", "Te", "Te", "Te", "Sc", "Sc", "Sc", "Sc", "Sc", "Sc", "Sc", "Sc", "Sc", "Sc", "Sc", "Sc", "Si", "Si", "Si", "Si", "Si", "Si", "Si", "Si", "Si", "Si", "Si", "Si", "Sc", "Sc", "Sc", "Sc", "Sc", "Sc", "Sc", "Sc", "Sc", "Sc", "Sc", "Sc", "Si", "Si", "Si", "Si", "Si", "Si"], "cartesian_positions_angstrom": [[-0.639, 1.972, -17.049], [1.531, 5.041, -17.043], [-6.399, 6.07, -17.014], [-1.351, 7.098, -17.008], [-4.254, 9.106, -17.007], [-3.538, 4.005, -17.008], [-0.994, 4.523, -16.431], [-4.604, 11.662, -16.387], [1.179, 7.576, -16.354], [-3.882, 6.567, -16.333], [-6.778, 8.614, -16.337], [-1.735, 9.635, -16.308], [-6.53, 6.094, -14.295], [-0.634, 1.946, -14.297], [-4.326, 9.24, -14.279], [1.56, 5.041, -14.283], [-1.282, 7.023, -14.231], [-3.442, 3.976, -14.215], [-0.949, 4.494, -13.832], [-3.888, 6.589, -13.313], [-1.795, 9.676, -13.191], [1.28, 7.508, -12.99], [-6.844, 8.638, -12.995], [-4.333, 10.831, -9.942], [-0.017, 4.726, -9.886], [-4.317, 4.699, -9.834], [2.148, 3.48, -9.247], [-2.179, 9.597, -9.216], [-2.154, 3.461, -9.196], [-4.319, 12.172, -7.636], [-0.002, 6.07, -7.612], [-4.323, 6.09, -7.593], [-6.493, 7.625, -7.565], [-2.161, 7.623, -7.549], [2.166, 7.599, -7.543], [-4.324, 4.586, -5.405], [-4.324, 10.701, -5.405], [0.0, 4.586, -5.405], [-2.162, 9.172, -5.405], [-6.486, 9.172, -5.405], [-2.162, 3.057, -5.405], [-2.162, 7.643, -3.243], [-6.486, 7.643, -3.243], [-2.162, 1.529, -3.243], [-4.324, 6.115, -3.243], [-8.647, 6.115, -3.243], [0.0, 6.115, -3.243], [-4.324, 4.586, -1.081], [-4.324, 10.701, -1.081], [0.0, 4.586, -1.081], [-2.162, 9.172, -1.081], [-6.486, 9.172, -1.081], [-2.162, 3.057, -1.081], [-2.162, 7.643, 1.081], [-6.486, 7.643, 1.081], [-2.162, 1.529, 1.081], [-4.324, 6.115, 1.081], [-8.647, 6.115, 1.081], [0.0, 6.115, 1.081], [-4.324, 4.586, 3.243], [-4.324, 10.701, 3.243], [0.0, 4.586, 3.243], [-2.162, 9.172, 3.243], [-6.486, 9.172, 3.243], [-2.162, 3.057, 3.243], [-2.162, 7.643, 5.405], [-6.486, 7.643, 5.405], [-2.162, 1.529, 5.405], [-4.324, 6.115, 5.405], [-8.647, 6.115, 5.405], [0.0, 6.115, 5.405], [-0.002, 4.551, 7.536], [-4.314, 10.663, 7.54], [-6.466, 9.131, 7.575], [-2.194, 3.043, 7.575], [-4.328, 4.6, 7.609], [-2.139, 9.163, 7.604], [0.026, 0.425, 9.174], [0.044, 6.487, 9.233], [-4.405, 6.196, 9.699], [-2.145, 1.654, 9.808], [-6.479, 7.79, 9.806], [-2.182, 7.677, 9.889], [-4.364, 5.12, 12.353], [-2.167, 8.157, 12.659], [-4.907, 10.058, 13.105], [0.493, 6.237, 13.137], [-1.467, 3.051, 13.277], [-7.266, 7.131, 13.32], [-2.358, 10.671, 14.21], [-2.051, 5.618, 14.217], [0.24, 8.852, 14.217], [-4.64, 7.459, 14.224], [3.141, 6.542, 14.22], [1.095, 3.639, 14.221], [-5.061, 10.165, 16.233], [0.655, 6.121, 16.239], [-2.201, 8.142, 16.28], [-1.494, 3.058, 16.285], [-7.235, 7.112, 16.299], [-4.365, 5.086, 16.414], [3.194, 6.605, 16.928], [1.049, 3.566, 16.929], [-2.564, 10.681, 16.943], [0.315, 8.649, 16.946], [-1.842, 5.602, 16.948], [-4.718, 7.638, 16.948], [1.761, 7.625, 18.518], [-0.393, 4.576, 18.517], [-1.125, 9.663, 18.544], [-3.279, 6.62, 18.547], [-4.012, 11.705, 18.515], [-6.164, 8.659, 18.521], [-0.756, 7.117, 19.215], [-2.916, 4.062, 19.216], [-3.647, 9.166, 19.214], [-5.813, 6.106, 19.215], [2.121, 5.084, 19.222], [-0.04, 2.026, 19.213], [1.764, 7.628, 21.315], [-0.391, 4.566, 21.312], [-1.114, 9.661, 21.313], [-3.29, 6.617, 21.318], [-4.015, 11.713, 21.308], [-6.166, 8.651, 21.319], [-0.758, 7.11, 21.997], [-2.912, 4.065, 21.992], [-3.639, 9.174, 21.997], [-5.818, 6.093, 21.994], [2.122, 5.085, 22.022], [-0.04, 2.023, 22.018]]}, "structure_relaxed_in_r2scan": {"lattice_angstrom": [[4.324, 6.115, 0.0], [-8.647, 6.115, 0.0], [-3.722, 3.095, 40.608]], "species": ["Si", "Si", "Si", "Si", "Si", "Si", "Sc", "Sc", "Sc", "Sc", "Sc", "Sc", "Sc", "Sc", "Sc", "Sc", "Sc", "Sc", "Si", "Te", "Te", "Te", "Te", "Te", "Te", "Te", "Zn", "Zn", "Zn", "Zn", "Zn", "Zn", "Te", "Te", "Te", "Te", "Te", "Te", "Zn", "Zn", "Zn", "Te", "Te", "Te", "Zn", "Zn", "Zn", "Te", "Te", "Te", "Zn", "Zn", "Zn", "Te", "Te", "Te", "Zn", "Zn", "Zn", "Te", "Te", "Te", "Zn", "Zn", "Zn", "Te", "Te", "Te", "Zn", "Zn", "Zn", "Te", "Te", "Zn", "Zn", "Te", "Zn", "Zn", "Zn", "Zn", "Te", "Te", "Te", "Te", "Zn", "Te", "Te", "Te", "Te", "Sc", "Sc", "Sc", "Sc", "Sc", "Sc", "Sc", "Sc", "Sc", "Sc", "Sc", "Sc", "Si", "Si", "Si", "Si", "Si", "Si", "Si", "Si", "Si", "Si", "Si", "Si", "Sc", "Sc", "Sc", "Sc", "Sc", "Sc", "Sc", "Sc", "Sc", "Sc", "Sc", "Sc", "Si", "Si", "Si", "Si", "Si", "Si"], "cartesian_positions_angstrom": [[-0.641, 1.976, -17.063], [1.532, 5.048, -17.051], [-6.398, 6.073, -17.013], [-1.357, 7.102, -17.011], [-4.25, 9.111, -17.01], [-3.54, 4.016, -17.014], [-0.994, 4.53, -16.462], [-4.608, 11.672, -16.411], [1.175, 7.584, -16.406], [-3.894, 6.583, -16.372], [-6.769, 8.612, -16.371], [-1.727, 9.634, -16.356], [-6.513, 6.108, -14.308], [-0.632, 1.93, -14.302], [-4.33, 9.215, -14.308], [1.577, 5.049, -14.285], [-1.281, 7.014, -14.25], [-3.434, 3.98, -14.244], [-0.923, 4.476, -13.874], [-3.871, 6.578, -13.316], [-1.802, 9.683, -13.229], [1.278, 7.515, -12.988], [-6.823, 8.635, -12.987], [-4.33, 10.829, -9.909], [-0.019, 4.721, -9.885], [-4.321, 4.692, -9.829], [2.146, 3.47, -9.246], [-2.18, 9.585, -9.205], [-2.154, 3.456, -9.189], [-4.32, 12.171, -7.639], [-0.003, 6.057, -7.628], [-4.326, 6.08, -7.606], [-6.491, 7.62, -7.552], [-2.164, 7.612, -7.534], [2.165, 7.595, -7.53], [-4.324, 4.586, -5.405], [-4.324, 10.701, -5.405], [0.0, 4.586, -5.405], [-2.162, 9.172, -5.405], [-6.486, 9.172, -5.405], [-2.162, 3.057, -5.405], [-2.162, 7.643, -3.243], [-6.486, 7.643, -3.243], [-2.162, 1.529, -3.243], [-4.324, 6.115, -3.243], [-8.647, 6.115, -3.243], [0.0, 6.115, -3.243], [-4.324, 4.586, -1.081], [-4.324, 10.701, -1.081], [0.0, 4.586, -1.081], [-2.162, 9.172, -1.081], [-6.486, 9.172, -1.081], [-2.162, 3.057, -1.081], [-2.162, 7.643, 1.081], [-6.486, 7.643, 1.081], [-2.162, 1.529, 1.081], [-4.324, 6.115, 1.081], [-8.647, 6.115, 1.081], [0.0, 6.115, 1.081], [-4.324, 4.586, 3.243], [-4.324, 10.701, 3.243], [0.0, 4.586, 3.243], [-2.162, 9.172, 3.243], [-6.486, 9.172, 3.243], [-2.162, 3.057, 3.243], [-2.162, 7.643, 5.405], [-6.486, 7.643, 5.405], [-2.162, 1.529, 5.405], [-4.324, 6.115, 5.405], [-8.647, 6.115, 5.405], [0.0, 6.115, 5.405], [-0.012, 4.552, 7.531], [-4.311, 10.659, 7.531], [-6.472, 9.133, 7.581], [-2.203, 3.04, 7.588], [-4.332, 4.604, 7.604], [-2.133, 9.144, 7.634], [0.017, 0.433, 9.16], [0.011, 6.494, 9.235], [-4.407, 6.189, 9.737], [-2.161, 1.646, 9.806], [-6.49, 7.802, 9.798], [-2.19, 7.7, 9.915], [-4.364, 5.098, 12.3], [-2.179, 8.138, 12.766], [-4.89, 10.044, 13.11], [0.484, 6.244, 13.148], [-1.453, 3.042, 13.269], [-7.264, 7.129, 13.303], [-2.333, 10.686, 14.2], [-2.078, 5.59, 14.205], [0.253, 8.883, 14.209], [-4.644, 7.422, 14.21], [3.151, 6.54, 14.228], [1.1, 3.629, 14.227], [-5.069, 10.173, 16.26], [0.666, 6.112, 16.269], [-2.196, 8.143, 16.269], [-1.504, 3.067, 16.301], [-7.224, 7.102, 16.308], [-4.363, 5.081, 16.421], [3.199, 6.61, 16.919], [1.047, 3.558, 16.921], [-2.572, 10.68, 16.94], [0.319, 8.638, 16.946], [-1.832, 5.603, 16.948], [-4.718, 7.645, 16.942], [1.764, 7.626, 18.526], [-0.393, 4.574, 18.52], [-1.132, 9.655, 18.539], [-3.275, 6.628, 18.541], [-4.009, 11.706, 18.518], [-6.164, 8.655, 18.524], [-0.751, 7.113, 19.211], [-2.916, 4.062, 19.196], [-3.654, 9.171, 19.201], [-5.814, 6.105, 19.186], [2.124, 5.081, 19.207], [-0.035, 2.025, 19.198], [1.772, 7.624, 21.329], [-0.387, 4.565, 21.315], [-1.117, 9.659, 21.322], [-3.287, 6.622, 21.325], [-4.018, 11.718, 21.317], [-6.17, 8.654, 21.329], [-0.755, 7.11, 21.983], [-2.91, 4.063, 21.974], [-3.64, 9.178, 21.981], [-5.821, 6.093, 21.972], [2.121, 5.084, 22.004], [-0.041, 2.026, 22.005]]}}], "notes_on_the_results": {"notes": ["in cells 1 and 2 the two interfaces together are rich in the semiconductor's anions, as the search could choose among a face's endings and add atoms; a real contact with fewer to draw on could have another barrier", "the search could add or remove atoms at the chemical potentials given, as if from a reservoir, and the interface energy includes what that gained; had the two crystals been their only source, with pure elements left over, the same cells would give 1.40 J/m², or less if those elements reacted in turn", "the calculated gap is 0.2 to 0.4 eV narrower than the measured one"]}, "run_times": ["structure search with the learned potential PET-MAD, 5 runs (87 to 139 atoms): 333 to 1,065 s each on 16 vCPUs (AMD EPYC, Intel Xeon).", "r²SCAN relaxation in our DFT code, 2 runs (130 to 131 atoms): 152 to 210 s each on 16 vCPUs (AMD EPYC).", "r²SCAN single point in our DFT code (130 atoms): 1,243 s on 16 vCPUs (AMD EPYC).", "r²SCAN single point in our DFT code (131 atoms): 346 s on 16 vCPUs (AMD EPYC)."]}